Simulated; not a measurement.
{"formula": "Sc2VRu5Si2", "space_group": "P4/mbm", "property": "Bader charges", "method": {"name": "r²SCAN, with Bader's analysis of the density", "program": "our DFT code", "known_error": "In our tests on over 100 crystals, our DFT code's and VASP's mean charges of an element differed by 0.01 e in the median, and by about 0.3 e at most, in perchlorates, where our DFT code's match a calculation with all the electrons."}, "notes": ["Sites are numbered by element in the order of the structure's list, and are given only where an element's atoms differ by 0.05 e or more.", "A Bader charge is not an oxidation state: in a salt it's usually smaller, and in an alloy it also counts how the atoms share the space.", "Our own script averages the atoms' charges, and gives any maximum of the density on a bond between two like atoms of a non-metal or metalloid to those atoms.", "Electrons between the atoms, as in an electride, count as an atom's unless the density has a maximum there."], "structure": {"cell": {"a": 9.691, "c": 3.128}, "sites": [["Sc", "4g", 0.1717, 0.6717, 0], ["V", "2a", 0, 0, 0], ["Ru", "2c", 0, 0.5, 0.5], ["Ru", "8j", 0.0677, 0.2017, 0.5], ["Si", "4g", 0.3706, 0.8706, 0]], "relaxed_in": "r²SCAN", "starting_structure": "a calculated one from the Alexandria database"}, "values": {"mean_charges_e": {"Sc": 1.63, "V": 1.11, "Ru": -1.13, "Si": 0.64}, "charges_of_unlike_sites_e": {"Ru1": -1.2, "Ru2": -1.11}, "mean_basin_volumes_Å3": {"Sc": 10.3, "V": 9.9, "Ru": 19.3, "Si": 10.0}}, "ground_state": {"method": "r²SCAN", "program": "our DFT code", "energy_above_hull_meV_per_atom": 0, "magnetic_order": "none"}, "run_times": {"this_property": ["Our DFT code, r²SCAN single point with Bader charges (20 atoms, 288 k-points): 32 s on 16 vCPUs (AMD EPYC)."]}}